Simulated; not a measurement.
{"formula": "Ca9Fe2N8", "space_group": "C2/m", "property": "effective masses", "method": {"name": "r²SCAN without spin–orbit coupling or phonons, as the bare bands' conductivity masses, averaged over each edge's carriers at 300 K", "program": "The DFT code and BoltzTraP2 26.3.1", "known_error": "We have no test on magnets or on bands as narrow as its electrons', whose masses depend strongly on the functional, and whose real carriers often hop as small polarons."}, "notes": ["A carrier's mass is the harmonic mean over directions.", "The distance to the next band is the least at one k-point, among the states within 0.1 eV of the edge.", "The masses are averaged over magnetic domains.", "The moments are held in their order, which a real crystal may have lost at 300 K. Another order, even of nearly the same energy, can halve or double a heavy mass.", "The remaining notes are on the crystal's structure and ground state.", "r²SCAN can choose the wrong magnetic order, or give one to a crystal that really has none."], "caution": "Some of these results are doubtful; see the notes after them.", "structure": {"cell": {"a": 18.513, "b": 4.891, "c": 7.732, "beta": 111.42}, "sites": [["Ca", "2a", 0, 0, 0], ["Ca", "4i", 0.0866, 0, 0.485], ["Ca", "4i", 0.1732, 0, 0.9527], ["Ca", "4i", 0.3057, 0, 0.6795], ["Ca", "4i", 0.4616, 0, 0.2634], ["Fe", "4i", 0.308, 0, 0.3002], ["N", "4i", 0.0374, 0, 0.7467], ["N", "4i", 0.217, 0, 0.3151], ["N", "4i", 0.3177, 0, 0.0889], ["N", "4i", 0.3915, 0, 0.4983]], "relaxed_in": "r²SCAN", "starting_structure": "a calculated one from the Materials Project"}, "values": {"electron_mass_mₑ": 4.5, "electron_masses_by_direction_mₑ": {"at 10° from [10−1]": 2.7, "at 28° from the normal to the ab plane": 5.0, "along b": 11}, "electron_density_of_states_mass_mₑ": 8.7, "effective_density_of_conduction_states_at_300_K_per_cm3": 6.5e+20, "distance_to_the_next_conduction_band_of_its_spin_eV": 0.0, "hole_mass_mₑ": 0.58, "hole_masses_by_direction_mₑ": {"at 7° from c": 0.42, "along b": 0.5, "at 7° from the normal to the bc plane": 1.2}, "hole_density_of_states_mass_mₑ": 0.91, "effective_density_of_valence_states_at_300_K_per_cm3": 2.2e+19, "distance_to_the_next_valence_band_of_its_spin_eV": 0.71}, "ground_state": {"method": "r²SCAN", "program": "dft", "energy_above_hull_meV_per_atom": 61, "magnetic_order": "antiferromagnetic"}, "notes_on_the_results": {"notes": ["The real crystal may be a metal, without these band edges.", "The magnetic cell is twice as large as the crystal's primitive cell. That folds the bands, so the next band can be the same one, brought from another wavevector.", "The remaining notes are on the crystal's structure and ground state.", "Calculated moments can open a gap as narrow as this crystal's in one that is really a metal, as r²SCAN's do in TaSe₂, though a real gap may also be wider."]}, "run_times": {"this_property": ["r²SCAN single point with band energies, 7 runs (38 atoms, 60 k-points, spin-polarised): from 37 s (bands at 1 k-point) to 3.8 min (bands at 320 k-points) on 16 vCPUs (AMD EPYC), summing to 15 min.", "BoltzTraP2, band interpolation and Boltzmann transport (38 atoms, 10 bands, 629 irreducible k-points): 31 s on 4 vCPUs (AMD EPYC).", "Together these used 3.9 vCPU-hours."]}}